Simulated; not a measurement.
{"formula": "LiTaO3", "space_group": "Pnma", "property": "point defect", "of": {"defect": "interstitial Li"}, "method": {"name": "r²SCAN supercell at one k-point, searched from several starting structures in PBEsol, corrected for its size, and set against HSE06's band edges", "program": "VASP 6.6.1, with our DFT code for the band edges and the permittivity, and pydefect 0.10.1 for the correction"}, "notes": ["Charges from +1 to −1 were calculated, in a supercell of 80 atoms whose images lie 9.9 Å apart. There, at one mean-value k-point, away from Γ, VASP relaxed six defect structures with PBEsol, and then, with r²SCAN, the best at each charge that the defect held. A relaxation stops, often at its first step in the second functional, once it is predicted to gain under 4 meV more in the first or 8 meV in the second, and that gain is counted. One that runs out of steps may have up to 50 meV left. The size correction (after Kumagai and Oba) uses a static permittivity of 19 to 76 by axis.", "Only its likeliest places were calculated, so a lower one may have been missed. Only the nearest neighbours are listed, so longer bonds may be left out. In such a compound of Ta, HSE06's gap may be too wide as well as too narrow, and the levels' depths err with it. The edges' error also passes into the formation energies of charged states, and of those with a shallow or localised carrier.", "The remaining notes are on the crystal's structure and ground state.", "In a wide-gap oxide of Ti, V, Nb, Ta, Mo or W, the gap in r²SCAN is typically 0 to 15% below the measured edge of absorption, by our tests."], "caution": "Some of these results are doubtful; see the notes after them.", "structure": {"cell": {"a": 5.076, "b": 8.499, "c": 4.702}, "sites": [["Li", "4a", 0, 0, 0], ["Ta", "4c", 0.0564, 0.25, 0.4431], ["O", "4c", 0.3917, 0.25, 0.6924], ["O", "8d", 0.2022, 0.6023, 0.7068]], "relaxed_in": "r²SCAN", "starting_structure": "a calculated one from the Materials Project"}, "values": {"host_band_gap_eV": 4.24, "stable_charges": [1, 0], "transition_levels": [{"charges": "+1/0", "above_valence_band_eV": 4.23, "below_conduction_band_eV": 0.01, "kind": "shallow donor"}], "formation_energy_with_fermi_level_at_valence_band_top_eV": {"+1": -2.66, "0": 1.57}, "formation_energy_with_fermi_level_in_mid_gap_eV": -0.54, "growth_for_these_energies": {"favours_the_defect": "most", "chemical_potentials_from_elements_at_0_K_eV": {"Li": -1.47}, "in_equilibrium_with": ["the phases into which the crystal would decompose, in its place", "solid Li₃TaO₄ from the Materials Project", "solid LiTa₃O₈ from the Materials Project", "solid LiTaO₂ (structure by analogy)"]}, "opposite_growth": {"chemical_potentials_from_elements_at_0_K_eV": {"Li": -2.53}, "in_equilibrium_with": ["the phases into which the crystal would decompose, in its place", "solid Li₃TaO₄ from the Materials Project", "solid LiTa₃O₈ from the Materials Project", "solid Li₁₅Ta₁₆O₄₈ (structure by analogy)"], "adds_to_formation_energy_eV": 1.06}}, "ground_state": {"method": "r²SCAN", "program": "our DFT code", "energy_above_hull_meV_per_atom": 111, "magnetic_order": "none"}, "notes_on_the_results": {"notes": ["Aligned by the mean electrostatic potential, HSE06's valence-band top lies 0.76 eV below r²SCAN's, and its conduction-band bottom 0.32 eV above r²SCAN's, whose gap is 3.16 eV with the supercell's settings. These values leave out spin–orbit coupling, which hardly changes the ground state's gap. Unless it is said below, a deep level stays put while those edges move, so its depth changes by that edge's shift.", "The level (+1/0) is shallow: no deeper state of its electron was found by a search that began in PBEsol, and a hydrogen-like model with a calculated band mass of 1.1 free-electron masses binds it by under 0.01 eV.", "At a charge of +1, it has 4 O at 1.82 to 2.00 Å and 1 Li at 2.18 Å, and one Li atom has moved 1.1 Å away from it.", "These energies put the crystal 73 meV per atom above its competing phases of other formulas, so it is taken as level with them, which narrows the chemical potentials' range or fixes them. From its element at 0 K, whatever else that would form, it costs 1.47 eV less.", "O₂ is taken as no richer than at 1000 K and 1 bar, and all else is at 0 K. With the Fermi level less than 2.66 eV above the valence-band top its energy is below zero, so it would form until it had pushed the Fermi level back. No growth is in equilibrium with so unstable a crystal. Its own atoms' chemical potentials are on average 0.07 eV higher than those that are used, and one element's may be many times that, which would shift the formation energies, but not the levels.", "The remaining notes are on the crystal's structure and ground state.", "The crystal lies 111 meV per atom above another structure of this formula, a measured one (COD 2101846) in space group R3c."], "on_the_method": {"known_error": "This sort of defect wasn't checked systematically, but donors' levels deeper than 0.1 eV were 0.4 eV from measured ones on average, and anion vacancies' 0.6 eV; formation energies were 0.5 eV off for Schottky and Frenkel pairs, nearly all in halides, and a like calculation of neutral oxygen vacancies was 0.8 eV off."}}, "run_times": {"this_property": ["Our DFT code, r²SCAN single point (20 atoms, 48 k-points): 11 s on 4 vCPUs (AMD EPYC).", "Our DFT code, HSE06 single point (20 atoms, 32 k-points): 26 s on 16 vCPUs (AMD EPYC).", "Our DFT code, r²SCAN single point with band energies (20 atoms, 108 k-points, bands at 4 k-points): 16 s on 4 vCPUs (Intel Xeon Platinum 8488C).", "Our DFT code, r²SCAN DFPT Γ-point phonons, permittivity and Born charges with their ground state (20 atoms, 48 k-points, 192-point k-mesh for the field's response in a reduced basis): 4.0 min on 16 vCPUs (AMD EPYC).", "pydefect, finite-size charge corrections, 9 runs: 2 to 3 s each on 4 vCPUs, summing to 20 s.", "Its runs, timed or not, include those on the perfect crystal, and any on an element, but not those behind its hull of competing phases."]}}